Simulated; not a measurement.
{"formula": "Rb3Sm(BO3)2", "space_group": "P-3m1", "property": "relaxed structure and formation energy", "method": {"name": "r²SCAN", "program": "our DFT code", "known_error": "On compounds of trivalent lanthanides with 4f in the core in our tests, it missed measured volumes by 1.5% and five formation enthalpies by 0.1 eV per atom on average. Its competing phases and elements may have used any of our builds. Put on one zero, their energies agreed within 0.13 meV per atom in nine of ten, but about one magnetic run in fifty ended in another state."}, "notes": ["A learned potential took the relaxation's first steps, and DFT finished it. No distortion of lower symmetry was looked for, except any that an order of spins or orbitals brings, so the crystal may be unstable against one.", "The hull is built from a list of measured and predicted phases of these elements, in the same method. Most of those were relaxed by a learned potential and then loosely by DFT, which in a few left the potential's cell as it was.", "A label such as Rb1 counts that element's sites, in the structure's order.", "The formation energy is relative to bcc Rb, rhombohedral Sm, α-rhombohedral B and O₂ molecules.", "Our list of phases has no other structure of this formula, so none was compared.", "Sm is calculated as trivalent, with its 4f electrons held in the core, so their moment and levels are left out. Its PAW file is pslibrary's, regenerated with an added f projector that was set by agreement with VASP.", "Holding 4f in the core leaves false steps in formation energy from one lanthanide to the next. In our tests against measurement, and relative to La₂O₃, the sesquioxides in plain r²SCAN are bound too weakly by 0.4 eV for each Pr, 0.25 for Nd and 0.1 for Sm, and too strongly by up to 0.1 for Tb to Er and 0.2 for Tm. Gd's and Lu's, with 4f in the valence, are 0.15 and 0.2 too weak on that scale. The steps are smaller in alloys. The energy above the hull mostly cancels these steps. A frozen 4f shell overstates the lanthanides' contraction. In our r²SCAN tests against measured cells, insulators' volumes were typically 2% too large with Pr or Nd and 1 to 2% too small with Dy to Tm, against 0.5% too large with Y, La or Lu. Sm's empty 4f level may really lie below the conduction band, and narrow the gap.", "The gap in r²SCAN is usually too narrow, unless a real 4f level lies inside it."], "structure": {"cell": {"a": 5.679, "c": 7.118}, "sites": [["Rb", "1a", 0, 0, 0], ["Rb", "2d", "1/3", "2/3", 0.2479], ["Sm", "1b", 0, 0, 0.5], ["B", "2d", "1/3", "2/3", 0.6947], ["O", "6i", 0.1923, 0.8077, 0.6943]], "relaxed_in": "r²SCAN", "before_relaxation": {"source": "a calculated one from the Alexandria database", "space_group": "P-3m1", "cell": {"a": 5.726, "c": 7.263}, "sites": [["Rb", "1a", 0, 0, 0], ["Rb", "2d", "1/3", "2/3", 0.253], ["Sm", "1b", 0, 0, 0.5], ["B", "2d", "1/3", "2/3", 0.6927], ["O", "6i", 0.1922, 0.8078, 0.6922]]}}, "values": {"formation_energy_eV_per_atom": -2.629, "energy_above_hull_meV_per_atom": 0, "band_gap_eV": 3.32, "gap_is_direct": true, "least_direct_gap_eV": 3.32, "density_g_per_cm3": 4.38, "volume_Å3_per_atom": 16.57, "magnetic_order_without_4f_moments": "none", "dimensions_of_bonding": 3, "is_polar": false, "nearest_neighbours_Å": {"B–O": 1.39, "Sm–O": 2.34, "Rb–O": 2.88}, "neighbours": {"Rb1": "6 O at 2.88 Å", "Rb2": "9 O (6 at 2.88 and 3 at 3.47 Å)", "Sm": "6 O at 2.34 Å [SmO₆ octahedron]", "B": "3 O at 1.39 Å", "O": "1 B at 1.39 Å, 1 Sm at 2.34 Å and 4 Rb (3 at 2.88 and 1 at 3.47 Å)"}, "shortest_distances_of_other_pairs_Å": {"Rb–B": 3.18, "Rb–Sm": 3.56, "Rb–Rb": 3.72}, "lowest_mixture_of_other_formulas": [{"formula": "Rb4B2O5", "space_group": "C2/c", "share_of_atoms": 0.458, "formation_energy_eV_per_atom": -2.189, "structure_is_by_analogy": true}, {"formula": "RbBO2", "space_group": "R-3c", "share_of_atoms": 0.333, "formation_energy_eV_per_atom": -2.44, "structure_is_from": "the Materials Project"}, {"formula": "Sm2O3", "space_group": "Ia-3", "share_of_atoms": 0.208, "formation_energy_eV_per_atom": -3.729, "structure_is_from": "the Materials Project"}], "energy_above_that_mixture_meV_per_atom": -35}, "notes_on_the_results": {"notes": ["Through its 6 O, Sm shares corners with 6 B. Through its 3 O, B shares corners with 3 Sm. That count leaves out Rb.", "The relaxed crystal is itself among the listed phases, one from Alexandria.", "No moments survive from a start with parallel spins.", "The band gap is direct, at Γ."]}, "run_times": {"relaxation_and_ground_state": ["The learned potential PET-OMat, first guess at the structure, which DFT may not use (12 atoms): 10 s on 4 vCPUs (AMD EPYC).", "Our DFT code, r²SCAN single point, 2 runs (12 atoms): 11 s (4×4×4 k-mesh, spin-polarised) and 11 s (243 k-points) on 4 vCPUs (Intel Xeon).", "Our DFT code, r²SCAN relaxation (12 atoms, 4×4×4 k-mesh, 7 steps): 17 s on 4 vCPUs (Intel Xeon).", "Our DFT code, r²SCAN single point with band energies, 2 runs (12 atoms, 4×4×4 k-mesh): 7 s (bands at 7 k-points) and 8 s (bands at 38 k-points) on 4 vCPUs (Intel Xeon).", "Together these used 4.3 vCPU-minutes."]}}